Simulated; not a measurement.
{"formula": "C8H4Cl2CuN2S4", "space_group": "C2/m", "property": "Bader charges", "method": {"name": "r²SCAN+rVV10, with Bader's analysis of the density", "program": "our DFT code", "known_error": "In our tests on over 100 crystals, our DFT code's and VASP's mean charges of an element differed by 0.01 e in the median, and by about 0.3 e at most, in perchlorates, where our DFT code's match a calculation with all the electrons."}, "notes": ["Sites are numbered by element in the order of the structure's list, and are given only where an element's atoms differ by 0.05 e or more.", "A Bader charge is not an oxidation state: in a salt it's usually smaller, and in an alloy it also counts how the atoms share the space.", "Our own script averages the atoms' charges, and gives any maximum of the density on a bond between two like atoms of a non-metal or metalloid to those atoms.", "Electrons between the atoms, as in an electride, count as an atom's unless the density has a maximum there.", "The remaining notes are on the crystal's structure and ground state.", "Without a U, r²SCAN+rVV10 can turn an insulating salt or complex with moments into a metal.", "r²SCAN+rVV10 can give a metal moments that are too large, or that the real one lacks, and can choose the wrong order."], "caution": "The crystal's structure or ground state is in some doubt; see the notes after the results.", "structure": {"cell": {"a": 13.236, "b": 6.855, "c": 13.215, "beta": 102.32}, "sites": [["Cu", "4i", 0.0533, 0, 0.3893], ["C", "4i", 0.3744, 0, 0.0191], ["C", "4i", 0.3998, 0, 0.1245], ["C", "8j", 0.0046, 0.3965, 0.6952], ["C", "8j", 0.1125, 0.3999, 0.4593], ["C", "8j", 0.1742, 0.4026, 0.1731], ["N", "8j", 0.0512, 0.2964, 0.3831], ["H", "8j", 0.1604, 0.319, 0.5217], ["H", "8j", 0.1948, 0.3101, 0.2408], ["S", "8j", 0.0815, 0.285, 0.8021], ["S", "8j", 0.143, 0.2859, 0.0544], ["Cl", "4i", 0.1181, 0, 0.5974], ["Cl", "4i", 0.2, 0, 0.3276]], "relaxed_in": "r²SCAN+rVV10", "starting_structure": "a measured one from the Crystallography Open Database"}, "values": {"mean_charges_e": {"Cu": 1.01, "C": 0.12, "N": -1.29, "H": 0.17, "S": 0.31, "Cl": -0.64}, "charges_of_unlike_sites_e": {"C1": -0.29, "C2": -0.28, "C3": 0.48, "C4": 0.5, "C5": -0.21, "S1": 0.34, "S2": 0.27}, "mean_basin_volumes_Å3": {"Cu": 11.6, "C": 9.7, "N": 11.7, "H": 4.8, "S": 24.6, "Cl": 29.9}}, "ground_state": {"method": "r²SCAN+rVV10", "program": "our DFT code", "energy_above_hull_meV_per_atom": 301, "magnetic_order": "ferromagnetic", "kind_of_order_is_decided_in_this_method": false}, "notes_on_the_results": {"notes": ["The remaining notes are on the crystal's structure and ground state.", "The magnetic order is undecided, since the lowest states are too close to rank with confidence.", "The ground state's Fermi level lies about 0.5 eV above a gap of about 0.6 eV, with 4 electrons between them for every 42 atoms, and about 0.2 eV below a gap of about 0.6 eV, with 2 holes between them for every 42 atoms."]}, "run_times": {"this_property": ["Our DFT code, r²SCAN+rVV10 single point with Bader charges (42 atoms, 180 k-points, spin-polarised): 2.3 min on 16 vCPUs (AMD EPYC)."]}}